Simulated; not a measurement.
{"formula": "Sc6Ru5In", "space_group": "Immm", "property": "orbital make-up of the electronic states", "method": {"name": "r²SCAN, with Löwdin's projections of the states", "program": "our DFT code", "known_error": "In our tests on 61 crystals, our DFT code and VASP agreed within 0.05 eV on a centre and 1 point on a share nine times in ten, but another choice of orbitals often changes a share by 10 to 60% of itself, and typically moves a centre by 0.1 eV, or by 0.3 for an early metal's d and 0.7 for a metal's p."}, "notes": ["Our DFT code projects the states on free atoms' orbitals, made orthogonal by Löwdin's method, and our own script averages over energy, so counts and shares are approximate.", "A shell's centre is the mean energy of the middle 80% of its filled states, over all its element's atoms, and its marks are the means around their 10% and 90% points. Its count includes its share of the bonds, so a formally empty shell has one too.", "Energies are from the Fermi level, and states are counted down to −12 eV, or −17 for Sc 3d, In 5s and In 5p. A shell may have gaps between its marks, so its centre is a mean and needn't be a level. Weight in a distant band can pull a mark far out, and the centre too.", "Densities of states are of both spins, and are converged to about 5%, except beside narrow peaks and in dips. Those at the Fermi level are averaged over about 0.1 eV, so beside a steep edge they take in its tail.", "The rest of the states lies in shells that aren't named, such as most elements' outer s, or in no orbital, as between the atoms. Most metals' empty p shells aren't projected on, so their neighbours' counts and shares take in part of that weight.", "The d shell of Sc is wide enough to take in part of the neighbours' states, so its weight in the filled states and at the Fermi level can be too high.", "These states are calculated without spin–orbit coupling, which would split In 5p."], "values": {"filled_shells": {"Sc 3d": {"electrons_per_atom": 1.8, "centre_eV": -1.86, "lower_mark_eV": -3.3, "upper_mark_eV": -0.5}, "Ru 4d": {"electrons_per_atom": 7.6, "centre_eV": -1.79, "lower_mark_eV": -3.0, "upper_mark_eV": -0.7}, "In 5s": {"electrons_per_atom": 1.2, "centre_eV": -6.32, "lower_mark_eV": -7.1, "upper_mark_eV": -2.8}, "In 5p": {"electrons_per_atom": 2.5, "centre_eV": -2.4, "lower_mark_eV": -4.2, "upper_mark_eV": -0.5}}, "states_at_the_fermi_level_per_eV_per_atom": 0.37, "mean_states_per_eV_per_atom_in_ranges_from_the_fermi_level": {"−1.5 to 0 eV": 1.18, "−0.3 to 0 eV": 0.52, "0 to 0.3 eV": 0.3, "0 to 1.5 eV": 0.35}, "shares_at_the_fermi_level_percent": {"Sc 3d": 39, "Ru 4d": 28, "In 5p": 8, "In 5s": 1, "the rest": 23}, "states_at_the_fermi_level_per_eV_per_atom_of_its_element": {"Sc 3d": 0.29, "Ru 4d": 0.25, "In 5s": 0.031, "In 5p": 0.37}}, "structure": {"cell": {"a": 4.581, "b": 6.565, "c": 13.656}, "sites": [["Sc", "4g", 0, 0.2272, 0], ["Sc", "8l", 0, 0.2616, 0.3257], ["Ru", "2b", 0, 0.5, 0.5], ["Ru", "4i", 0, 0, 0.1679], ["Ru", "4j", 0.5, 0, 0.3385], ["In", "2c", 0.5, 0.5, 0]], "relaxed_in": "r²SCAN", "starting_structure": "a calculated one from the Alexandria database"}, "ground_state": {"method": "r²SCAN", "program": "our DFT code", "energy_above_hull_meV_per_atom": 0, "magnetic_order": "none"}, "notes_on_the_results": {"notes": ["Within 1.5 eV of the Fermi level the density of states, per eV and atom and averaged over about 0.1 eV, is highest (1.74) at the lower end of that range. Within 1.5 eV of the Fermi level it is lowest (0.17) at +1.15 eV."]}, "run_times": {"this_property": ["Our DFT code, r²SCAN single point with density of states (12 atoms, 8×8×8 k-mesh, 15×15×15 k-mesh for the density of states): 55 s on 16 vCPUs (AMD EPYC)."]}}